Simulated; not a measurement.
{"formula": "CdNpO2(TeO3)2", "space_group": "C2/m", "property": "magnetic ground state among collinear orders", "method": {"name": "r²SCAN+rVV10", "program": "dft", "known_error": "On compounds of Ce, Yb and the actinides in our tests, it told rightly whether a magnet has a net moment or is an antiferromagnet in 29 of 41, and gave moments to 30 of 43 that have no magnetic order."}, "notes": ["The moments are spins alone, and a site's is that within a sphere whose radius is about 0.4 of its atom's shortest bond.", "A label such as O2 counts that element's sites, in the structure's order.", "The values with spin–orbit coupling rest on a further run, with no atom moved and the spins started along c. All the others leave it out. A small change in an actinide's spin doesn't show that the coupling matters little.", "A partly filled 5f shell has several states in r²SCAN, and a calculation can end in one that is up to 0.1 eV per atom above the lowest, with another gap and another ranking of the magnetic orders.", "The moments on neptunium are the spins alone, without the orbital moment, which opposes the spin and is usually as large or larger. The real moments on neptunium, and their order, may be quite different, or they may vanish.", "r²SCAN puts the filled 5f levels of neptunium too high and the empty ones too low, so the real gap may be much wider than r²SCAN's, as it was by 1.5 to 2 eV in our tests of three dioxides.", "With spin–orbit coupling a gap in r²SCAN+rVV10 is usually too narrow, so it needn't be nearer the real one than the gap without."], "caution": "Some of these results are doubtful; see the notes after them.", "structure": {"cell": {"a": 12.893, "b": 5.956, "c": 5.048, "beta": 110.36}, "sites": [["Cd", "2a", 0, 0, 0], ["Np", "2d", 0, 0.5, 0.5], ["Te", "4i", 0.2017, 0, 0.73], ["O", "4i", 0.1643, 0, 0.3424], ["O", "4i", 0.4157, 0, 0.7139], ["O", "8j", 0.1021, 0.2231, 0.7729]], "relaxed_in": "r²SCAN+rVV10", "starting_structure": "a calculated one from the Alexandria database"}, "values": {"magnetic_order": "antiferromagnetic", "kind_of_order_is_decided_in_this_method": false, "net_moment_μB_per_formula_unit": 0.0, "site_moments_μB": {"Np": [0.81, -0.81], "O2": [0.03, -0.03]}, "with_spin_orbit": {"sizes_of_spin_moments_μB": {"Np": 0.75}}, "without_it_on_the_same_k_points": {"sizes_of_spin_moments_μB": {"Np": 0.81}}, "list_of_orders": [{"order": "the ground state's order (spins opposed in none of the Np–Np pairs at 5.05 Å, none at 5.96 Å and all at 7.10 Å)", "energy_meV_per_magnetic_atom": -0.4}, {"order": "spins opposed in none of the Np–Np pairs at 5.05 Å, all at 5.96 Å and half at 7.10 Å", "energy_meV_per_magnetic_atom": -0.3}, {"order": "spins opposed in all of the Np–Np pairs at 5.05 Å, none at 5.96 Å and all at 7.10 Å", "energy_meV_per_magnetic_atom": -0.3}, {"order": "spins opposed in all of the Np–Np pairs at 5.05 Å, all at 5.96 Å and half at 7.10 Å", "energy_meV_per_magnetic_atom": -0.2}, {"order": "parallel spins", "energy_meV_per_magnetic_atom": 0}]}, "ground_state": {"method": "r²SCAN+rVV10", "program": "dft", "energy_above_hull_meV_per_atom": 32}, "notes_on_the_results": {"notes": ["By their coarse meshes of k-points, the list's energies can be several meV off.", "The lowest orders that were compared lie within 1 meV per magnetic atom of each other, so in this method the crystal would order only below about 10 K, if at all, unless other pairs of spins couple more strongly.", "The magnetic order is undecided, since the lowest states are too close to rank with confidence. One of them has a net moment of 1.0 μB per formula unit, and the values are for another. Spins are parallel out to 5.96 Å, and opposed in all of the Np–Np pairs at 7.10 Å and in all at 7.30 Å. The spins form alternating (100) layers, 6.0 Å apart.", "This is the lowest state found from seven collinear starts. The list's distances and energies, per Np, are from rougher runs with fewer k-points, on the structure relaxed from parallel spins. With the full k-points, and relaxed only where that promised a gain, this state lies 0.4 meV per Np below parallel spins. Relaxing this order promised next to no gain, so its structure is the one to which the parallel start relaxed. In the rougher runs, an opposed order at −0.2 meV per Np has a gap in r²SCAN+rVV10 that is 0.13 eV wider than parallel spins'. The list leaves out further states, from +0.1 up."]}}